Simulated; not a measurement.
{"formula": "Tb2TeS2", "space_group": "Immm", "property": "Bader charges", "method": {"name": "r²SCAN+rVV10, with Bader's analysis of the density", "program": "our DFT code", "known_error": "In our tests on ten compounds of lanthanides with 4f in the core, our DFT code's charge on the lanthanide was 0.03 to 0.08 e higher than VASP's, and no other element's differed by more."}, "notes": ["A Bader charge is not an oxidation state: in a salt it's usually smaller, and in an alloy it also counts how the atoms share the space.", "Our own script averages the atoms' charges, and gives any maximum of the density on a bond between two like atoms of a non-metal or metalloid to those atoms.", "The values leave out spin–orbit coupling.", "The remaining notes are on the crystal's structure and ground state.", "Tb is calculated as trivalent, with its 4f electrons held in the core, so their moment and levels are left out. Its PAW file is pslibrary's, regenerated with an added f projector that was set by agreement with VASP.", "The gap in r²SCAN+rVV10 is usually too narrow, but the 4f levels that are left out, above all Pr's and Tb's, can really lie inside a wide gap, and make the real one narrower still.", "With spin–orbit coupling a gap in r²SCAN+rVV10 is usually too narrow, so it needn't be nearer the real one than the gap without.", "The ground state's values with spin–orbit coupling are our DFT code's without it, plus the changes that VASP finds in r²SCAN, since our DFT code can't add it with our PAW files that hold 4f electrons in the core."], "caution": "The crystal's structure or ground state is in some doubt; see the notes after the results.", "structure": {"cell": {"a": 4.193, "b": 5.356, "c": 13.423}, "sites": [["Tb", "4i", 0, 0, 0.1665], ["Te", "2b", 0, 0.5, 0.5], ["S", "4j", 0.5, 0, 0.2976]], "relaxed_in": "r²SCAN+rVV10", "starting_structure": "a calculated one from the Materials Project"}, "values": {"mean_charges_e": {"Tb": 1.91, "Te": -1.21, "S": -1.31}, "mean_basin_volumes_Å3": {"Tb": 16.9, "Te": 52.2, "S": 32.1}}, "ground_state": {"method": "r²SCAN+rVV10", "program": "our DFT code", "energy_above_hull_meV_per_atom": 27, "magnetic_order_without_4f_moments": "none"}, "notes_on_the_results": {"notes": ["The remaining notes are on the crystal's structure and ground state.", "Another structure of this formula, one built by analogy with a form of Nd₂TeS₂, in space group P-3m1, lies 14 meV per atom below the crystal.", "The ground state's band edges weren't searched for again with spin–orbit coupling, so its gap with that may be too wide."]}, "run_times": {"this_property": ["Our DFT code, r²SCAN+rVV10 single point with Bader charges (5 atoms, 240 k-points): 27 s on 4 vCPUs (Intel Xeon)."]}}